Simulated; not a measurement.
{"property": "how strain changes a hop's barrier", "host": "monoclinic ZrO2", "formula": "ZrO2", "defect": "an interstitial vanadium", "symbol": "V_i", "method": "Plane-wave PAW DFT, in a supercell of 144 sites with one k-point away from Γ, Gaussian smearing of 0.01 eV and no symmetry, at 0 K and without vibrations, dispersion or spin–orbit coupling. The starts are the lowest form and the highest saddle of the lowest path for long-range travel that a search with elastic bands had found in r²SCAN, without strain and with an older build. r²SCAN relaxed the atoms to 0.005 eV/Å without strain, and to 0.01 at each strain of the series. The saddle, to twice those forces, came from a minimum-mode search that tested its curvature and order once but not its ends, and was mostly followed by relaxations across that mode and our own Newton steps along it. HSE06, PBEsol and DD-r²SCAN each moved the atoms again, without strain. Each method has its own lattice and elastic constants, and its cutoff's middle is 570 eV in r²SCAN, 510 eV in HSE06, 510 eV in PBEsol and 570 eV in DD-r²SCAN. DD-r²SCAN is a dielectric-dependent global hybrid on r²SCAN, whose 20.6% of exact exchange is the inverse of r²SCAN's optical permittivity. Each relaxed cell was searched for lower electronic states, with an open shell's net spin held. A strained one starts from the unstrained structure and magnetic order, so another form may come lower under strain. Dipoles come from the stress less the perfect supercell's, averaged over the defect's own symmetry. Charged formation energies have Kumagai and Oba's correction, with r²SCAN's static permittivity and its slope in the strain. Their dipoles take the band edge's own slope, in place of the program's estimated offset. A barrier is a plain difference of energies.", "known_error": "This kind missed its check against measurements. The main methods missed five measured migration volumes, all small, by 93% of their mean size on average. Only one was in a host with a gap, germanium, where r²SCAN has the right sign but over twice the size. No saddle's anisotropy was checked. A migration volume can depend on the supercell's size, mostly in oxides and Ge. In r²SCAN a larger supercell changed 13 of 77 migration volumes by over 10% and 0.5 Å³, with a median of 19% among those. Ten of them were among the 32 in oxides, and two among the five in Ge.", "definitions": "Strain and stress are positive in tension. The conventional cell's a lies along x and its b in the plane of x and y, and tensors are listed as xx, yy, zz, yz, xz and xy. The elastic dipole is minus the formation energy's slope in the strain, with the atoms' chemical potentials fixed. The relaxation volume is that energy's slope in the pressure, where 1 Å³ is 6.24 meV/GPa. It's the crystal's change of volume at a fixed number of sites. An atom's listed neighbours are only its nearest, and may leave out bonds that are over about a tenth longer. A charged defect's values depend on where its electrons go, and have the Fermi level tied to the valence band's top unless they name the conduction band. Where a strain splits either edge, dipoles and slopes take its mean. The barrier is the saddle's energy over the lowest form's, which needn't lie beside it, and leaves out the defect's formation. The migration dipole is the saddle's less the mean over the lowest form's orientations, and a positive migration volume means that pressure raises the barrier. Under biaxial strain the crystal is a film on the named plane with a free face, and under uniaxial stress a bar along the named direction with free sides, both by linear elasticity.", "notes": ["Another form lay within 0.15 eV of the lowest, and could fall below it under strain.", "This charge needn't be the stable one at a given Fermi level.", "The series changes the barrier by more than the margin at which the search met another saddle on this path. No such rival was strained, so at the larger strains this needn't be the barrier to travel.", "Without strain, one such path runs only along one line, or any equivalent one, and the search found none as low that spreads further.", "All the methods share a supercell and k-point that needn't have the host's symmetry. Where an unpaired electron has nearly equal orbitals to choose from, that can pick one or turn the dipole.", "PBEsol has no value for the lowest form, since an atom moved 0.52 Å from r²SCAN's structure.", "At a biaxial strain of +2% in r²SCAN, the lowest form may have changed its form, as an atom moved 0.51 Å and its energy is 43 meV lower than the stresses account for.", "At a biaxial strain of -2% in r²SCAN, the saddle may have changed its form, as an atom moved 0.43 Å.", "At a biaxial strain of +2% in r²SCAN, the saddle may have changed its form, as an atom moved 0.55 Å and its energy is 34 meV lower than the stresses account for.", "At some strains the program doubted the state or energy of the saddle (changed_orbitals)."], "host_crystal": {"space_group": "P2_1/c", "a_b_c_Å": {"r²SCAN": [5.153, 5.225, 5.33], "HSE06": [5.15, 5.197, 5.323], "PBEsol": [5.128, 5.211, 5.296], "DD-r²SCAN": [5.135, 5.199, 5.305]}, "β_in_r²SCAN_degrees": 99.4, "volume_per_atom_Å3": {"r²SCAN": 11.8, "HSE06": 11.71, "PBEsol": 11.63, "DD-r²SCAN": 11.65}, "bulk_modulus_GPa": {"r²SCAN": 176, "HSE06": 203, "PBEsol": 170, "DD-r²SCAN": 185}, "elastic_constants_in_r²SCAN_GPa": {"C11": 320, "C12": 175, "C13": 88, "C15": 48, "C22": 399, "C23": 166, "C25": -6, "C33": 248, "C35": 9, "C44": 86, "C46": -10, "C55": 89, "C66": 130}, "band_gap_eV": {"r²SCAN": 4.15, "HSE06": 5.3, "PBEsol": 3.59, "DD-r²SCAN": 6.02}, "gap_under_pressure_meV_per_GPa": {"r²SCAN": 0.8, "HSE06": -3.6, "PBEsol": 6.0, "DD-r²SCAN": 1.9}}, "lowest_form": {"charge": 2, "net_spin_μB": 3, "structure_in_r²SCAN": {"point_group_within_0.04_Å": "-1", "in_words": "One V lies between the sites, with 4 O at 1.99 to 2.00 Å and 2 Zr at 2.59 to 2.60 Å. The host's other largest moves are Zr by 0.32 Å and Zr by 0.32 Å. The largest moments, in μB, are 2.27 on V, 0.11 on Zr and 0.10 on Zr.", "nearest_atoms_Å": ["V 0.00 0.00 0.00", "O 0.55 -1.72 -0.85", "O -0.53 1.72 0.85", "O -0.01 0.85 -1.80", "O 0.03 -0.84 1.81", "Zr -1.90 0.26 1.74", "Zr 1.92 -0.25 -1.74"]}, "Bader_charges_and_volumes_in_r²SCAN": "V +1.50 e and 9.0 Å³; the perfect host's O -1.34 e and 12.7 Å³; the perfect host's Zr +2.69 e and 10.0 Å³", "elastic_dipole_eV": {"r²SCAN": [-0.1, 12.7, 9.8, 0.5, -5.8, -7.7], "HSE06": [1.2, 13.3, 12.3, 0.6, -6.0, -7.7], "DD-r²SCAN": [-0.3, 13.7, 10.3, 0.4, -5.9, -8.1]}, "relaxation_volume_Å3": {"r²SCAN": 6.6, "HSE06": 7.2, "DD-r²SCAN": 6.4}, "relaxation_volume_with_the_Fermi_level_at_the_conduction_band_Å3": {"r²SCAN": 6.9, "HSE06": 6.0, "DD-r²SCAN": 7.0}}, "saddle": {"charge": 2, "net_spin_μB": 3, "structure_in_r²SCAN": {"point_group_within_0.04_Å": "1", "in_words": "One V lies between the sites, with 3 O at 1.85 to 2.01 Å and 2 O at 2.19 to 2.20 Å. One Zr lies between the sites, with 3 O at 1.95 to 2.02 Å and 2 O at 2.19 to 2.28 Å. A site of Zr, which in the perfect crystal has 7 neighbours at a mean 2.16 Å, is empty, with 7 O at 2.02 to 2.46 Å from its middle. The host's other largest moves are O by 0.61 Å, O by 0.41 Å and O by 0.30 Å. The largest moments, in μB, are 2.14 on V.", "nearest_atoms_Å": ["V 0.29 -0.24 -1.75", "Zr -0.44 -0.01 1.26", "O -0.93 1.13 -1.52", "O 1.35 -1.51 -0.74", "O -1.13 1.82 1.26", "O -1.55 -0.98 -0.05", "O -1.05 -1.56 -2.47", "O 1.53 1.20 -0.64", "O 0.93 -1.32 1.98", "O 1.59 -1.16 -3.25", "O -1.71 -1.30 2.49", "O 1.19 1.27 2.19"]}, "Bader_charges_and_volumes_in_r²SCAN": "V +1.46 e and 9.2 Å³; Zr +2.62 e and 10.8 Å³", "elastic_dipole_eV": {"r²SCAN": [18.5, 18.3, 20.7, -0.5, 4.0, -4.6], "HSE06": [19.2, 18.0, 22.9, -0.6, 3.3, -4.9], "PBEsol": [16.8, 17.9, 18.2, -0.4, 4.7, -4.0], "DD-r²SCAN": [19.3, 18.9, 22.3, -0.4, 4.0, -5.2]}, "relaxation_volume_Å3": {"r²SCAN": 17.0, "HSE06": 16.0, "PBEsol": 15.1, "DD-r²SCAN": 17.1}, "relaxation_volume_with_the_Fermi_level_at_the_conduction_band_Å3": {"r²SCAN": 17.2, "HSE06": 14.8, "PBEsol": 17.0, "DD-r²SCAN": 17.8}}, "hop": {"largest_moves_between_its_ends": "V by (0.0, 0.3, 2.3) Å and Zr by (-0.9, -0.3, 1.5) Å", "barrier_eV": {"r²SCAN": 2.33, "HSE06": 2.33, "DD-r²SCAN": 2.56}, "migration_dipole_eV": {"r²SCAN": [18.6, 5.6, 10.9, -0.5, 9.7, -4.6], "HSE06": [18.0, 4.7, 10.6, -0.6, 9.3, -4.9], "DD-r²SCAN": [19.6, 5.3, 11.9, -0.4, 9.9, -5.2]}, "migration_volume_Å3": {"r²SCAN": 10.3, "HSE06": 8.8, "DD-r²SCAN": 10.7}, "slopes_of_the_barrier": {"meV_per_%_of_biaxial_strain": {"(0 0 1)": {"r²SCAN": -97, "HSE06": -88, "DD-r²SCAN": -93}}, "meV_per_%_of_strain_under_uniaxial_stress": {"[1 0 0]": {"r²SCAN": -102, "HSE06": -100, "DD-r²SCAN": -115}}}, "classical_rates_with_an_assumed_prefactor_of_1e13_per_s": {"at_400_°C": {"log10_of_hops_per_s": {"r²SCAN": -4.5, "HSE06": -4.4, "DD-r²SCAN": -6.2}, "factor_at_1_GPa_of_pressure": {"r²SCAN": 0.33, "HSE06": 0.39, "DD-r²SCAN": 0.32}, "range_of_the_methods_in_decades": 1.8}}}, "agreement_of_the_methods": "Each of the defect's volumes and slopes has 3 to 4 methods. Of the 7 that aren't close to zero, they agree on every sign, and their range is a median 13% of the largest size.", "series_in_r²SCAN": {"hydrostatic_pressure": {"volume_change_%": [-1.5, 0.0, 1.5], "pressure_GPa": [2.44, 0.0, -2.84], "lowest_form": {"mean_distance_from_V_to_its_4_nearest_O_Å": [1.992, 1.994, 1.997]}, "saddle": {"mean_distance_from_V_to_its_3_nearest_O_Å": [1.927, 1.932, 1.937]}, "barrier_eV": [2.502, 2.333, 2.176]}, "biaxial_strain_on_(0 0 1)": {"strain_%": [-2.0, -1.0, 0.0, 1.0, 2.0], "stress_GPa": [-7.99, -4.03, 0.0, 3.92, 7.67], "volume_change_per_unit_strain": 0.99, "lowest_form": {"mean_distance_from_V_to_its_4_nearest_O_Å": [1.997, 1.996, 1.994, 1.993, 1.993]}, "saddle": {"mean_distance_from_V_to_its_3_nearest_O_Å": [1.967, 1.944, 1.932, 1.936, 1.943]}, "barrier_eV": [2.344, 2.414, 2.333, 2.235, 2.092]}, "uniaxial_stress_along_[1 0 0]": {"strain_%": [-1.0, 0.0, 1.0], "stress_GPa": [-2.08, 0.0, 2.22], "volume_change_per_unit_strain": 0.52, "lowest_form": {"mean_distance_from_V_to_its_4_nearest_O_Å": [1.997, 1.994, 1.991]}, "saddle": {"mean_distance_from_V_to_its_3_nearest_O_Å": [1.933, 1.932, 1.932]}, "barrier_eV": [2.434, 2.333, 2.237]}}, "run_times": ["r²SCAN relaxation and search for lower states of the perfect supercell, in the DFT code (144 atoms): 147 s on 8 vCPUs (AMD EPYC).", "r²SCAN relaxation and search for lower states, in the DFT code, 2 runs (145 atoms): 501 to 1,880 s each on 8 vCPUs (AMD EPYC, Intel Xeon).", "r²SCAN relaxations and searches for lower states under strain of the perfect supercell, in the DFT code, 3 runs (144 atoms): 333 to 593 s each on 8 vCPUs (AMD EPYC).", "r²SCAN relaxations and searches for lower states under strain, in the DFT code (145 atoms): 3,251 s on 8 vCPUs (AMD EPYC).", "r²SCAN saddle search and search for lower states, in the DFT code (145 atoms): 2,537 s on 8 vCPUs (Intel Xeon).", "r²SCAN saddle searches and searches for lower states under strain, in the DFT code (145 atoms): 9,859 s on 8 vCPUs (AMD EPYC).", "HSE06 relaxation and search for lower states of the perfect supercell, in the DFT code (144 atoms): 37 s on one H200.", "HSE06 relaxation and search for lower states, in the DFT code (145 atoms): 45 s on one H100.", "HSE06 saddle search and search for lower states, in the DFT code (145 atoms): 45 s on one H100.", "PBEsol relaxation and search for lower states of the perfect supercell, in the DFT code (144 atoms): 89 s on 8 vCPUs (AMD EPYC).", "PBEsol relaxation and search for lower states, in the DFT code (145 atoms): 260 s on 8 vCPUs (AMD EPYC).", "PBEsol saddle search and search for lower states, in the DFT code (145 atoms): 267 s on 8 vCPUs (AMD EPYC 9755).", "DD-r²SCAN relaxation and search for lower states of the perfect supercell, in the DFT code (144 atoms): 49 s on one H200.", "DD-r²SCAN relaxation and search for lower states, in the DFT code (145 atoms): 54 s on one H100.", "DD-r²SCAN saddle search and search for lower states, in the DFT code (145 atoms): 54 s on one H100."]}